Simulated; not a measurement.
{"formula": "CuMn2(AsO4)2", "space_group": "P-1", "property": "altermagnetism and spin splitting", "method": {"name": "r²SCAN+U (U = 3 eV on Cu and 1.7 eV on Mn)", "program": "dft", "known_error": "Its classing of a given order agreed with a second analysis for all 137 antiferromagnets in our tests, so it is as sure as the calculated order and structure."}, "notes": ["In the calculated order, spins are opposed in all of the Mn–Mn pairs at 3.26 Å and in all of the Cu–Mn pairs at 3.43 Å. The real crystal's pattern can be another.", "The remaining notes are on the crystal's structure and ground state.", "In our tests on ten oxides and oxychlorides of divalent Cu, the gap in r²SCAN with a U missed measured ones by 0.4 eV on average, and was from 1.0 too narrow to 0.4 too wide.", "r²SCAN+U can choose the wrong magnetic order, or give one to a crystal that really has none.", "Where Cu is beyond divalent, the gap and the moments can be false: r²SCAN with a U gave both to LaCuO₃, whose films are paramagnetic metals (Wang et al., arXiv:2504.07369, 2025)."], "values": {"is_altermagnet": false, "largest_spin_moment_within_a_sphere_μB": 4.15}, "structure": {"cell": {"a": 5.065, "b": 5.497, "c": 6.805, "alpha": 69.7, "beta": 86.51, "gamma": 69.07}, "sites": [["Cu", "1a", 0, 0, 0], ["Mn", "2i", 0.2721, 0.2431, 0.3106], ["As", "2i", 0.3706, 0.3483, 0.7782], ["O", "2i", 0.1569, 0.6762, 0.6589], ["O", "2i", 0.2331, 0.2071, 0.0075], ["O", "2i", 0.3067, 0.6474, 0.1643], ["O", "2i", 0.3997, 0.1522, 0.6283]], "relaxed_in": "r²SCAN+U (U = 3 eV on Cu and 1.7 eV on Mn)", "starting_structure": "a calculated one from the Open Quantum Materials Database"}, "ground_state": {"method": "r²SCAN+U", "program": "dft", "energy_above_hull_meV_per_atom": 0, "magnetic_order": "antiferromagnetic"}, "notes_on_the_results": {"notes": ["It isn't an altermagnet, since a translation takes one spin's atoms to the other's, which makes the two spins' bands the same at every k-point. None of the orders that were searched is one."]}}